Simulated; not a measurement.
{"formula": "Cd4OF6", "space_group": "P4_2/nmc", "property": "quasiparticle band gap", "method": {"name": "G₀W₀ from r²SCAN, without phonons or spin–orbit coupling, but for the values that name the coupling", "program": "dft", "known_error": "In ZnO that is probably partly because our basis is incomplete."}, "notes": ["For the gap with spin–orbit coupling, each band edge is moved as the coupling moves it in r²SCAN.", "Excitons absorb light below this gap: by some tens of meV in a covalent semiconductor, by up to several tenths of an eV in an oxide, and by 1 to 4 eV where molecular ions or separate groups, such as NO₂⁻ or VO₄³⁻, hold them.", "The DFT code gives the quasiparticle levels, and our own scripts extrapolate them in plane waves and k-points and interpolate them onto a denser mesh of k-points."], "caution": "Some of these results are doubtful; see the notes after them.", "values": {"band_gap_eV": 4.6, "gap_type": "direct, or nearly so", "valence_top_at": "Γ", "conduction_bottom_at": "Γ", "least_direct_gap_eV": 4.6, "numerical_error_eV": 0.1, "quasiparticle_weight_at_valence_top": 0.77, "quasiparticle_weight_at_conduction_bottom": 0.86, "gap_between_the_same_states_in_r²SCAN_eV": 2.53, "gap_between_the_same_states_with_bare_exchange_eV": 12.1, "band_gap_with_spin_orbit_eV": 4.58, "least_direct_gap_with_spin_orbit_eV": 4.58}, "structure": {"origin_choice": 2, "cell": {"a": 7.508, "c": 5.411}, "sites": [["Cd", "8g", 0.25, 0.002, 0.053], ["O", "2a", 0.75, 0.25, 0.75], ["F", "4d", 0.25, 0.25, 0.3232], ["F", "8f", 0.5372, 0.4628, 0.25]], "relaxed_in": "r²SCAN", "starting_structure": "a measured one from the Crystallography Open Database"}, "ground_state": {"method": "r²SCAN", "program": "dft", "energy_above_hull_meV_per_atom": 0, "band_gap_eV": 2.5, "magnetic_order": "none"}, "notes_on_the_results": {"notes": ["Other k-points, in another valley or along a flat band, lie so near an edge in energy that whether the gap is direct is too close to tell. Taken at face value, the valence band is 0.03 eV lower at Z than at Γ.", "In r²SCAN the valence-band top is at Z, where G₀W₀'s band is too near its own top to tell which is higher.", "On 16 k-points, with the screening and the empty bands cut off at 100 eV, G₀W₀'s gap is an unconverged 4.06 eV. Extrapolating the mesh, from 8 and 16 points, changes that by −0.01 eV. Extrapolating the basis, by runs with harder PAW files and cutoffs of up to 260 eV on a coarser mesh, and by a remainder that is fitted to higher cutoffs in small cells, changes it by +0.55 eV. The numerical error is about ±0.10 eV, mostly from the basis.", "Spin–orbit coupling changes r²SCAN's gap by under 0.02 eV.", "The remaining notes are on the crystal's structure and ground state.", "Learned potentials relaxed some other structures of this formula and put them higher, and DFT didn't calculate them, so one may still be lower."]}, "run_times": {"this_property": ["G₀W₀@r²SCAN quasiparticle energies with their ground state, 4 runs (22 atoms): from 23 s (2 k-points, 821 bands, 100 eV screening cutoff) to 1.8 min (2 k-points, 1,596 bands, 165 eV screening cutoff) on 4 vCPUs (Intel Xeon), summing to 4.5 min.", "G₀W₀@r²SCAN quasiparticle energies with their ground state, 2 runs (22 atoms): 11 s (16 k-points, 821 bands, 100 eV screening cutoff) and 31 s (2 k-points, 3,032 bands, 260 eV screening cutoff) on 16 vCPUs (AMD EPYC).", "r²SCAN single point with band energies, 2 runs (22 atoms, 45 k-points): 13 s (bands at 2 k-points) and 15 s (bands at 1 k-point) on 4 vCPUs (Intel Xeon).", "r²SCAN+SOC single point with band energies (22 atoms, 45 k-points, with a search for the band edges over many further k-points): 32 s on 16 vCPUs (Intel Xeon).", "Together these used 40 vCPU-minutes."]}}